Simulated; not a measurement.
{"formula": "Ba2Ca3Zn2", "space_group": "Cmmm", "property": "relaxed structure and formation energy", "method": {"name": "r²SCAN", "program": "dft", "known_error": "On alloys and other crystals with few anions or none in our tests, it missed measured formation enthalpies by 0.05 eV per atom and volumes by 1.5% on average. Its competing phases and elements may have used any of our builds. Put on one zero, their energies agreed within 0.13 meV per atom in nine of ten, but about one magnetic run in fifty ended in another state."}, "notes": ["A learned potential took the relaxation's first steps, and DFT finished it. No distortion of lower symmetry was looked for, except any that an order of spins or orbitals brings, so the crystal may be unstable against one.", "The hull is built from a list of measured and predicted phases of these elements, in the same method. Most of those were relaxed by a learned potential and then loosely by DFT, which in a few left the potential's cell as it was.", "The states at the Fermi level are averaged over about 0.1 eV.", "A label such as Ca1 counts that element's sites, in the structure's order.", "The formation energy is relative to bcc Ba, fcc Ca and hcp Zn.", "Our list of phases has no other structure of this formula, so none was compared."], "values": {"formation_energy_eV_per_atom": -0.11, "energy_above_hull_meV_per_atom": 35, "cohesive_energy_eV_per_atom": 2.01, "band_gap_eV": 0.0, "states_at_fermi_level_per_eV_per_atom": 0.99, "unenhanced_sommerfeld_coefficient_mJ_per_K2_per_mol_of_atoms": 2.33, "density_g_per_cm3": 3.35, "volume_Å3_per_atom": 37.2, "magnetic_order": "none", "dimensions_of_bonding": 3, "is_polar": false, "nearest_neighbours_Å": {"Ca–Zn": 3.16, "Ba–Zn": 3.5, "Ca–Ca": 3.89}, "neighbours": {"Ba": "4 Zn at 3.50 Å, 1 Ca at 3.68 Å and 6 Ba (2 at 3.89, 2 at 3.93 and 2 at 4.51 Å)", "Ca1": "12 Ca (2 at 3.89, 2 at 3.93 and 8 at 3.94 Å)", "Ca2": "4 Zn at 3.16 Å, 1 Ba at 3.68 Å and 8 Ca (2 at 3.89, 2 at 3.93 and 4 at 3.94 Å)", "Zn": "4 Ca at 3.16 Å and 4 Ba at 3.50 Å"}, "shortest_distances_of_other_pairs_Å": {"Zn–Zn": 3.89}, "lowest_mixture_of_other_formulas": [{"formula": "Ca5Zn3", "space_group": "I4/mcm", "share_of_atoms": 0.571, "formation_energy_eV_per_atom": -0.191, "structure_is_from": "the Materials Project"}, {"formula": "Ba", "share_of_atoms": 0.286}, {"formula": "CaZn", "space_group": "Pnma", "share_of_atoms": 0.143, "formation_energy_eV_per_atom": -0.252, "structure_is_by_analogy": true}], "energy_above_that_mixture_meV_per_atom": 35}, "structure": {"cell": {"a": 3.932, "b": 34.049, "c": 3.891}, "sites": [["Ba", "4i", 0, 0.1903, 0], ["Ca", "2c", 0.5, 0, 0.5], ["Ca", "4i", 0, 0.0824, 0], ["Zn", "4j", 0, 0.3726, 0.5]], "relaxed_in": "r²SCAN", "before_relaxation": {"source": "a calculated one from the Alexandria database", "space_group": "Cmmm", "cell": {"a": 3.936, "b": 33.816, "c": 3.939}, "sites": [["Ba", "4i", 0, 0.1909, 0], ["Ca", "2c", 0.5, 0, 0.5], ["Ca", "4i", 0, 0.0809, 0], ["Zn", "4j", 0, 0.373, 0.5]]}}, "notes_on_the_results": {"notes": ["No moments survive from a start with parallel spins."]}, "run_times": {"relaxation_and_ground_state": ["The learned potential PET-MAD, first guess at the structure, which DFT may not use (7 atoms): 12 s on 4 vCPUs (AMD EPYC).", "r²SCAN single point, 3 runs (7 atoms): from 10 s (160 k-points, light settings) to 24 s (42 k-points, spin-polarised) on 4 vCPUs (AMD EPYC), summing to 57 s.", "r²SCAN relaxation, 2 runs (7 atoms): 16 s (160 k-points, 6 steps) and 16 s (324 k-points, 5 steps) on 16 vCPUs (AMD EPYC).", "r²SCAN single point with band energies (7 atoms, 180 k-points, bands at 181 k-points): 14 s on 16 vCPUs (AMD EPYC).", "Together these used 17 vCPU-minutes."]}}